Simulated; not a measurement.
{"formula": "Ho2Pd2In", "space_group": "P4/mbm", "property": "Bader charges", "method": {"name": "r²SCAN, with Bader's analysis of the density", "program": "our DFT code", "known_error": "In our tests on ten compounds of lanthanides with 4f in the core, our DFT code's charge on the lanthanide was 0.03 to 0.08 e higher than VASP's, and no other element's differed by more."}, "notes": ["A Bader charge is not an oxidation state: in a salt it's usually smaller, and in an alloy it also counts how the atoms share the space.", "Our own script averages the atoms' charges, and gives any maximum of the density on a bond between two like atoms of a non-metal or metalloid to those atoms.", "Electrons between the atoms, as in an electride, count as an atom's unless the density has a maximum there.", "The remaining notes are on the crystal's structure and ground state.", "Ho is calculated as trivalent, with its 4f electrons held in the core, so their moment and levels are left out. Its PAW file is pslibrary's, regenerated with an added f projector that was set by agreement with VASP."], "caution": "The crystal's structure or ground state is in some doubt; see the notes after the results.", "values": {"mean_charges_e": {"Ho": 1.58, "Pd": -1.34, "In": -0.48}, "mean_basin_volumes_Å3": {"Ho": 16.3, "Pd": 23.9, "In": 26.8}}, "structure": {"cell": {"a": 7.675, "c": 3.642}, "sites": [["Ho", "4g", 0.1736, 0.6736, 0], ["Pd", "4h", 0.372, 0.872, 0.5], ["In", "2b", 0, 0, 0.5]], "relaxed_in": "r²SCAN", "starting_structure": "a calculated one from the Materials Project"}, "ground_state": {"method": "r²SCAN", "program": "our DFT code", "energy_above_hull_meV_per_atom": 0, "magnetic_order_without_4f_moments": "none"}, "notes_on_the_results": {"notes": ["The remaining notes are on the crystal's structure and ground state.", "Learned potentials relaxed some other structures of this formula and put them higher, and DFT didn't calculate them, so one may still be lower."]}, "run_times": {"this_property": ["Our DFT code, r²SCAN single point with Bader charges (10 atoms, 400 k-points): 30 s on 4 vCPUs (AMD EPYC)."]}}